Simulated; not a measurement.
{"formula": "Ni2Ge(BO3)2", "space_group": "R-3", "property": "band gap and magnetic moments under pressure", "method": {"name": "r²SCAN+U+rVV10 (U = 2.4 eV on Ni), from cells of slightly less and more volume with the shape and atoms relaxed, at 0 K", "program": "dft", "known_error": "In our tests of r²SCAN on nine mostly stiff crystals without moments, the gap's dE/d ln V was on average 1.0 eV from the measured one and its dE/dP 7 meV per GPa, though a soft crystal's error per GPa can be many times that, and those tests say nothing of a magnet's slopes."}, "notes": ["The remaining notes are on the crystal's structure and ground state.", "In our tests on oxides of divalent Mn or Ni, the gap in r²SCAN with a U was mostly too narrow, by up to 1.8 eV.", "r²SCAN+U+rVV10 can choose the wrong magnetic order, or give one to a crystal that really has none."], "caution": "The crystal's structure or ground state is in some doubt; see the notes after the results.", "structure": {"cell": {"a": 4.733, "c": 17.19}, "sites": [["Ni", "6c", 0, 0, 0.1744], ["Ge", "3a", 0, 0, 0], ["B", "6c", 0, 0, 0.4272], ["O", "18f", 0.0104, 0.2978, 0.5714]], "relaxed_in": "r²SCAN+U+rVV10 (U = 2.4 eV on Ni)", "starting_structure": "a calculated one from the Alexandria database"}, "values": {"gap_slope_with_pressure_meV_per_GPa": -37.4, "gap_slope_with_log_volume_eV": 5.01, "least_direct_gap_slope_with_log_volume_eV": 5.19, "log_moment_slope_with_log_volume": 0.06, "hydrostatic_bulk_modulus_GPa": 134}, "ground_state": {"method": "r²SCAN+U+rVV10", "program": "dft", "energy_above_hull_meV_per_atom": 237, "band_gap_eV": 2.97, "magnetic_order": "antiferromagnetic"}, "notes_on_the_results": {"notes": ["With 2% less and more volume (steps of 0.02 in ln V), and the shape and atoms relaxed, in the same magnetic order, the pressure changes by +2.78 and −2.57 GPa, which is a bulk modulus of 134 GPa. Each 1% of volume changes a by 0.23% and c by 0.53%.", "The r²SCAN+U+rVV10 gap changes by −105 meV when squeezed and by +96 meV when stretched, so dE/d ln V is 5.01 eV and dE/dP is −37.4 meV per GPa.", "The least direct gap changes by −108 meV when squeezed and by +100 meV when stretched, so its dE/d ln V is 5.19 eV and its dE/dP is −38.8 meV per GPa.", "The integral of the spin density's size, which is 0.35 μB per atom, changes by −0.12% when squeezed and by +0.11% when stretched, so d ln m/d ln V is 0.06.", "The remaining notes are on the crystal's structure and ground state.", "The crystal's relaxation began in space group P-3 with 11 atoms in the primitive cell, and didn't keep that symmetry.", "The lowest calculated mixture of competing phases rests on the fitted energy of Ni, with which that metal's compounds are usually off by 0.1 eV for each of its atoms, and seldom by over 0.3. Alloys and other metal-rich compounds of Ni are left out in r²SCAN+U+rVV10, and one of them might lower the mixture."]}, "run_times": {"this_property": ["r²SCAN+U+rVV10 relaxation in a fixed cell, 9 runs (22 atoms, 192 k-points, spin-polarised): from 73 s (2 steps) to 2.6 min (5 steps) on 16 vCPUs (AMD EPYC), summing to 19 min.", "r²SCAN+U+rVV10 single point, 3 runs (11 atoms, 360 k-points, spin-polarised): 19 to 26 s each on 16 vCPUs (AMD EPYC), summing to 69 s.", "r²SCAN+U+rVV10 single point with band energies, 3 runs (11 atoms, 360 k-points, bands at 135 k-points, spin-polarised): 20 to 33 s each on 16 vCPUs (AMD EPYC), summing to 82 s.", "Together these used 5.6 vCPU-hours."]}}